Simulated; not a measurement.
{"reaction": "SiMe(NMe2)3 + HF → SiF(NMe2)3 + CH4", "what": "Exchange of Me in tris(dimethylamino)(methyl)silane with HF, in the gas", "ligands": {"Me": "methyl", "NMe2": "dimethylamido"}, "about": "Each species is calculated as one uncharged molecule in vacuum, in its lowest form found, whatever its form in a real solid, liquid or vapour. Molecules are chosen to fill series, and some have never been made.", "series": ["Exchange of X in Si(NMe2)3X with HF, in the gas", "Exchange of Me in SiMeZ3 with HF, in the gas", "Exchange of Me in SiMe(NMe2)3 with a co-reactant, in the gas"], "method": {"program": "The DFT code, in Gaussian basis sets, with all electrons and scalar relativity (X2C).", "structures": "Shapes, conformers and spins were searched with the learned potential OrbMol-v2. The lowest few of each spin were then relaxed in PBE0-D3(BJ), which also gave the harmonic vibrations. That used x2c-TZVPPall on C and H, and the energies' basis on other atoms.", "energies": "Single points on those structures, each with a search for lower electronic states, in x2c-TZVPPall (quadruple zeta from K on) with added diffuse functions, and with no counterpoise correction. Open shells are unrestricted, and so is a singlet where that lowers it. Each species has the spin that is lowest in ωB97M-V, which is the main method. ωB97M(2) is a double hybrid.", "CCSD(T)": "On restricted Hartree–Fock orbitals, in x2c-TZVPPall, plus MP2's change on going to x2c-QZVPPall with added diffuse functions. Hf to Hg instead have cc-pwCVTZ-PP and cc-pwCVQZ-PP, with core potentials. The valence is correlated, with any shells just under it, and the rest is frozen. It isn't extrapolated to a complete basis.", "thermal_terms": "An ideal gas at 1 bar, of rigid rotors with PBE0-D3(BJ)'s unscaled harmonic vibrations. The entropy of modes under about 100 cm⁻¹ is damped by Grimme's formula. Only one conformer counts, so entropies and free energies of floppy molecules are rough. All the methods share these terms, and the spin–orbit shift.", "charges_and_bond_orders": "Intrinsic charges and spin populations come from the DFT code's own form of intrinsic atomic orbitals, and bond orders are Wiberg–Mayer indices in similar orbitals.", "spin_orbit_coupling": "Only degenerate radicals' first-order lowering is counted, from their PBE0 orbitals, or for a free atom from the DFT code's built-in PBE atom."}, "check_against_measurements": "On 30 measured exchange enthalpies (nearly all the mean, per ligand, of replacing all of a centre's halides, methyls or hydrides with HF or water), ωB97M-V is off by a mean of 5 kJ/mol (11%), and passes the marks that were set beforehand. Its changes between like molecules are 19% off, and 58 of the 58 clear ones have the right sign. The other methods' mean errors are PBE0-D3(BJ) 15% on 32, r²SCAN-D4 10% on 32, ωB97M(2) 9.7%, CCSD(T) 7.6%. Cases that the two ωB97M functionals were probably fitted to don't count for those.", "check_of_the_search": "Of 139 random reactions that were searched again, with 2.5 times the effort and other random starts, 0 of 263 species and 2 of 32 saddles came out over 4 kJ/mol lower. The largest fall in a barrier was 41 kJ/mol (13%). The reaction enthalpies moved by a mean of 0.1 kJ/mol (0.04%). That leaves out 1 whose repeat hadn't ended.", "products_less_reactants": {"enthalpy_at_298_K_kJ_per_mol": {"ωB97M-V": -165.5, "PBE0-D3(BJ)": -157.2, "r²SCAN-D4": -172.5, "ωB97M(2)": -165.2, "CCSD(T)": -166.1}, "agreement": "The 5 values agree on its sign. They span 15 kJ/mol, or 9% of ωB97M-V's.", "its_parts_kJ_per_mol": {"ωB97M-V electronic energy": -169.3, "spin–orbit shift": 0.0, "PBE0-D3(BJ) zero-point energy": 4.8, "heating to 298 K": -1.0}, "PBE0-D3(BJ)_entropy_at_298_K_J_per_mol_K": 2, "ωB97M-V_Gibbs_energy_at_1_bar_kJ_per_mol": {"298 K": -166, "500 K": -166, "700 K": -165}, "D3(BJ)_dispersion's_part_of_PBE0's_value_kJ_per_mol": 9.3}, "barrier": {"path": "One step, in the reactant's spin, in which one molecule of the co-reactant binds to the centre, and passes a hydrogen to the leaving ligand's donor atom. No other mechanism was searched, and one may be faster. Any complex of the two reactants isn't calculated here. Where a Lewis acid meets a base such as NH3 or H2O, the barrier from their complex can be higher by 100 kJ/mol or more.", "search": "It's the lowest found in 40 tries with the learned potential OrbMol-v2, refined in PBE0-D3(BJ). Only the potential's own saddle, which lies close by, was followed downhill to both sides.", "check_against_measurements": "This kind of step is unchecked, as the check had no such case. A check on 9 measured activation energies (of β-hydride elimination from alkyls of B, Al and Ga, and of the decay of SiH4, Si2H6 and GeH4) missed its marks, as only 5 gave a saddle in PBE0. With ωB97M-V added for such saddles, 9 of the same cases give one, and ωB97M-V is off by a mean of 10 kJ/mol (6.3%), and most on Si2H6, whose saddle lies under its products. Its changes between like molecules are 83% off, and too few are clear for a verdict.", "from_the_separate_reactants_to_the_saddle_without_tunnelling": {"enthalpy_at_298_K_kJ_per_mol": {"ωB97M-V": 143.8, "PBE0-D3(BJ)": 142.3, "r²SCAN-D4": 126.9, "ωB97M(2)": 151.1, "CCSD(T)": 156.4}, "agreement": "The 5 values agree on its sign. They span 30 kJ/mol, or 21% of ωB97M-V's.", "its_parts_kJ_per_mol": {"ωB97M-V electronic energy": 148.5, "spin–orbit shift": 0.0, "PBE0-D3(BJ) zero-point energy": 2.6, "heating to 298 K": -7.3}, "PBE0-D3(BJ)_entropy_at_298_K_J_per_mol_K": -163, "ωB97M-V_Gibbs_energy_at_1_bar_kJ_per_mol": {"298 K": 192, "500 K": 225, "700 K": 257}, "D3(BJ)_dispersion's_part_of_PBE0's_value_kJ_per_mol": -8.3}, "saddle_in_PBE0-D3(BJ)": {"imaginary_wavenumber_cm⁻¹": 879, "breaking": [{"bond": "F–H", "length_Å": 1.185, "order": 0.32}, {"bond": "Si–C", "length_Å": 2.145, "order": 0.42}], "forming": [{"bond": "C–H", "length_Å": 1.322, "order": 0.43}, {"bond": "Si–F", "length_Å": 2.072, "order": 0.22}], "moving_hydrogen's_intrinsic_charge_e": 0.34, "centre's_intrinsic_charge_e": 1.51, "atoms_Å": "Si 0.000 0.000 0.000; C -2.020 -0.682 0.236; H -1.861 -1.191 1.184; H -2.767 -1.273 -0.313; H -2.459 0.301 0.390; C 1.285 -2.526 -0.235; N 1.194 -1.194 0.311; C 2.434 -0.798 0.941; H 1.971 -2.579 -1.091; H 1.664 -3.209 0.535; H 0.318 -2.891 -0.567; H 3.266 -0.811 0.225; H 2.696 -1.483 1.759; H 2.359 0.206 1.356; C -0.289 1.518 -2.391; N 0.195 1.351 -1.042; C 1.178 2.359 -0.712; H -0.621 2.554 -2.533; H 0.489 1.315 -3.138; H -1.126 0.860 -2.602; H 2.039 2.310 -1.392; H 0.752 3.368 -0.796; H 1.542 2.233 0.306; C -0.011 0.054 2.786; N -0.081 0.794 1.551; C -0.806 2.026 1.733; H -1.012 -0.126 3.210; H 0.559 0.606 3.544; H 0.468 -0.911 2.635; H -1.807 1.851 2.159; H -0.279 2.695 2.426; H -0.930 2.548 0.787; F -0.494 -1.092 -1.690; H -1.317 -0.974 -0.845"}}, "rates": {"method": "Transition-state theory for this one path, with no tunnelling or recrossing, for a free precursor molecule in 100 Pa of the co-reactant. It's capped where the step or its reverse would outrun the collisions of hard spheres 5 Å across. Where the two bind by over about 90 kJ/mol, most of the precursor can be held as their complex, and reacts more slowly than this. It's the forward rate alone, in the high-pressure limit, so a small molecule at a reactor's pressure can be far slower, and a surface far faster. The rates aren't checked against measurements, and an error of 10 kJ/mol changes one 8-fold at 300 °C. The methods share their entropies, whose error can be tenfold too, and isn't in the spread.", "200 °C": {"log10_of_the_rate_per_s": {"ωB97M-V": -14.4, "PBE0-D3(BJ)": -14.2, "r²SCAN-D4": -12.5, "ωB97M(2)": -15.2, "CCSD(T)": -15.8}, "spread_across_methods_in_powers_of_ten": 3.3, "in_ωB97M-V": {"set_by": "the saddle", "ΔH_kJ_per_mol": 143, "log10_of_the_prefactor_of_exp(−ΔH/RT)_per_s": 1.4}}, "300 °C": {"log10_of_the_rate_per_s": {"ωB97M-V": -11.5, "PBE0-D3(BJ)": -11.4, "r²SCAN-D4": -10.0, "ωB97M(2)": -12.2, "CCSD(T)": -12.7}, "spread_across_methods_in_powers_of_ten": 2.7, "in_ωB97M-V": {"set_by": "the saddle", "ΔH_kJ_per_mol": 142, "log10_of_the_prefactor_of_exp(−ΔH/RT)_per_s": 1.5}}, "400 °C": {"log10_of_the_rate_per_s": {"ωB97M-V": -9.5, "PBE0-D3(BJ)": -9.4, "r²SCAN-D4": -8.2, "ωB97M(2)": -10.1, "CCSD(T)": -10.5}, "spread_across_methods_in_powers_of_ten": 2.3, "in_ωB97M-V": {"set_by": "the saddle", "ΔH_kJ_per_mol": 143, "log10_of_the_prefactor_of_exp(−ΔH/RT)_per_s": 1.6}}}, "species": [{"species": "SiMe(NMe2)3", "name": "tris(dimethylamino)(methyl)silane", "formula": "C7H21N3Si", "spin": "singlet", "starts_relaxed": {"by the learned potential": 32, "by DFT, until clearly higher": 2}, "in_PBE0-D3(BJ)": {"bonds_to_the_centre": [{"ligand": "Me", "count": 1, "distances_Å": {"Si–C": 1.869}, "bond_order": 0.84, "relaxed_force_constant_N_per_m": 281, "ligand's_intrinsic_charge_e": -0.31}, {"ligand": "NMe2", "count": 3, "distances_Å": {"Si–N": 1.723}, "bond_order": 0.82, "relaxed_force_constant_N_per_m": 407, "ligand's_intrinsic_charge_e": -0.37}], "angles_degrees": {"C–Si–N": [109], "N–Si–N": [110]}, "centre's_charge_e": {"intrinsic": 1.43, "Bader": 3.09}, "dipole_moment_D": 0.22, "highest_filled_level_eV": -5.94, "orbital_gap_eV": 5.69, "zero_point_energy_kJ_per_mol": 749.2, "entropy_at_298_K_J_per_mol_K": 527, "strongest_harmonic_infrared_bands_[cm⁻¹,km/mol]": [[1021, 374], [1245, 217], [1329, 227], [2968, 517], [3012, 340]], "atoms_Å": "Si 0.000 0.000 0.000; C -1.646 -0.765 -0.445; H -1.889 -1.595 0.221; H -1.639 -1.151 -1.466; H -2.454 -0.035 -0.373; C 1.135 -2.482 0.464; N 1.240 -1.187 -0.154; C 2.567 -0.882 -0.616; H 1.418 -3.280 -0.235; H 1.787 -2.576 1.346; H 0.113 -2.674 0.792; H 2.907 -1.620 -1.354; H 3.305 -0.880 0.202; H 2.588 0.100 -1.088; C 0.233 1.178 -2.494; N 0.323 1.316 -1.065; C 0.996 2.517 -0.650; H -0.315 2.018 -2.941; H 1.224 1.145 -2.972; H -0.290 0.260 -2.764; H 2.033 2.564 -1.017; H 0.480 3.409 -1.027; H 1.024 2.579 0.438; C -1.119 1.420 2.097; N -0.058 0.571 1.625; C 1.069 0.518 2.518; H -0.792 2.462 2.226; H -1.501 1.077 3.067; H -1.954 1.424 1.395; H 1.527 1.507 2.671; H 0.772 0.143 3.506; H 1.835 -0.148 2.122"}}, {"species": "HF", "name": "hydrogen fluoride", "formula": "HF", "smiles": "F", "spin": "singlet"}, {"species": "SiF(NMe2)3", "name": "tris(dimethylamino)fluorosilane", "formula": "C6H18FN3Si", "spin": "singlet", "starts_relaxed": {"by the learned potential": 32, "by DFT, until clearly higher": 3}, "in_PBE0-D3(BJ)": {"bonds_to_the_centre": [{"ligand": "F", "count": 1, "distances_Å": {"Si–F": 1.608}, "bond_order": 0.62, "relaxed_force_constant_N_per_m": 464, "ligand's_intrinsic_charge_e": -0.57}, {"ligand": "NMe2", "count": 3, "distances_Å": {"Si–N": 1.701}, "bond_order": 0.84, "relaxed_force_constant_N_per_m": 456, "ligand's_intrinsic_charge_e": -0.36}], "angles_degrees": {"F–Si–N": [107], "N–Si–N": [112]}, "centre's_charge_e": {"intrinsic": 1.64, "Bader": 3.2}, "dipole_moment_D": 1.85, "highest_filled_level_eV": -6.4, "orbital_gap_eV": 6.12, "zero_point_energy_kJ_per_mol": 661.3, "entropy_at_298_K_J_per_mol_K": 517, "strongest_harmonic_infrared_bands_[cm⁻¹,km/mol]": [[1033, 424], [1248, 227], [1346, 210], [2982, 480], [3021, 271]], "atoms_Å": "Si 0.000 0.000 0.000; F 1.082 1.160 0.265; C 1.233 -1.509 1.934; N 0.664 -1.442 0.611; C 0.563 -2.716 -0.049; H 1.301 -0.512 2.372; H 2.245 -1.931 1.908; H 0.631 -2.134 2.608; H -0.075 -3.417 0.508; H 0.140 -2.594 -1.046; H 1.549 -3.187 -0.154; C 0.868 -0.129 -2.601; N -0.241 -0.073 -1.682; C -1.526 -0.254 -2.303; H 0.779 0.643 -3.375; H 1.810 0.035 -2.076; H 0.930 -1.102 -3.110; H -1.710 0.514 -3.065; H -2.319 -0.186 -1.558; H -1.608 -1.232 -2.798; C -1.977 1.771 0.700; N -1.417 0.449 0.828; C -2.244 -0.470 1.561; H -1.296 2.425 0.154; H -2.155 2.222 1.684; H -2.937 1.759 0.164; H -1.758 -1.443 1.633; H -3.223 -0.615 1.081; H -2.432 -0.108 2.580"}}, {"species": "CH4", "name": "methane", "formula": "CH4", "smiles": "C", "spin": "singlet"}], "run_times": ["search over shapes, conformers and spins, with the learned potential OrbMol-v2, 4 runs (2 to 32 atoms): 10 to 125 s each on 4 vCPUs (AMD EPYC).", "PBE0-D3(BJ) relaxations and vibrations, in the DFT code, 2 runs (29 to 32 atoms): 95 to 98 s each on 16 vCPUs (AMD EPYC).", "single points in four functionals, with PBE0's charges and bond orders, in the DFT code, 3 runs (29 to 34 atoms): 71 to 89 s each on 16 vCPUs (AMD EPYC).", "PBE0-D3(BJ) relaxations and vibrations, in the DFT code, 2 runs (2 to 5 atoms): 4 to 7 s each on 4 vCPUs (AMD EPYC).", "single points in four functionals, with PBE0's charges and bond orders, in the DFT code, 2 runs (2 to 5 atoms): 9 to 14 s each on 4 vCPUs (AMD EPYC).", "CCSD(T) in a triple-zeta basis, and MP2 in a quadruple-zeta one, in the DFT code, 2 runs (32 to 34 atoms): 44 to 67 s each on one H200.", "CCSD(T) in a triple-zeta basis, and MP2 in a quadruple-zeta one, in the DFT code, 2 runs (2 to 5 atoms): 3 to 5 s each on 4 vCPUs (AMD EPYC).", "CCSD(T) in a triple-zeta basis, and MP2 in a quadruple-zeta one, in the DFT code (29 atoms): 42 s on one H100.", "search for the saddle point, with the learned potential OrbMol-v2 (34 atoms): 1,137 s on 4 vCPUs (AMD EPYC).", "PBE0-D3(BJ) saddle search and vibrations, in the DFT code (34 atoms): 108 s on 16 vCPUs (AMD EPYC)."]}